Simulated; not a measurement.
{"material": "ZrRh₃ on ZnO(0001)", "family": "contacts to zinc oxide and gallium oxide", "design": {"semiconductor": "ZnO", "face": "(0001)", "contact": "ZrRh3"}, "name": "ZrRh₃ on ZnO(0001)", "semiconductor": "ZnO", "semiconductor_face": "(0001)", "contact": "ZrRh3", "contact_structure": "relaxed from COD 1539035", "contact_space_group": "Pm-3m", "spin": "none, so any magnetic order is left out", "terminating_element": null, "segregated_element": null, "method": "Periodic cells of alternating semiconductor and contact, each with two interfaces and its own orientation of the contact, which takes the strain. The learned potential PET-MAD chose each cell's endings and arrangement. Our DFT code then relaxed all but the semiconductor's middle in r²SCAN (PAW, 480 eV). A barrier joins r²SCAN's Fermi level to the bulk's HSE06 band edges through the electrostatic potential in that middle, with spin–orbit coupling in the valence edge. It is the named face's, and the interface energy is the mean of that face's and the opposite one's. The interface energy is against the bulk semiconductor and the strained contact, whose strain energy is the learned potential's, at the chemical potentials given, which are in the middle of any range that is left free, and against the pure element for any added atoms. That with no reservoir has each cell at the potentials that favour it least, of those that the two crystals allow. A relaxation has settled once its forces are under 0.12 eV/Å and the next step promises under 0.03 eV, or once they are under 0.35 eV/Å and two steps have gained under 0.03 eV.", "check_against_measurements": {"summary": "This method failed its comparison with measurements on such contacts. Against published electron barriers of 28 contacts on ZnO and β-Ga₂O₃, it was 0.57 eV off (root mean square), and 0.28 eV too low on average. The difference between two contacts was 0.75 eV off, which is worse than the 0.25 eV of predicting none, as it makes barriers vary with the metal far more than measured ones do. Compounds and interface energies are unchecked. That comparison came before the search was made to favour stoichiometric faces, and a rerun of most of its cases was still worse than predicting none. The calculated gaps of ZnO and β-Ga₂O₃ are only 2.50 and 4.19 eV, against a measured 3.35 (as quoted in Allen's thesis, University of Canterbury, 2008) and 4.88 (as quoted by Mock et al., Physical Review B 96, 245205, 2017), so hole barriers are probably too low. So these values are this method's, and aren't known to be a real contact's.", "properties": {}}, "notes": ["on this polar face the barrier is rough, as the potential's slope in the semiconductor's middle is followed in a straight line to the face", "every interface is clean and at 0 K; the search lets the outer 3 to 4 Å of each crystal mix, which for a reactive metal can take up most or all of the contact, as that may be only 11 Å thick", "the search is short and can miss the lowest arrangement, and the barriers have no image lowering or band bending", "the k-mesh is shifted to leave out the zone's centre, so states at a band's very edge aren't sampled; a negative barrier means that the Fermi level lies in the band, and its size is rough", "VASP supplied the band edges' small steps from the k-mesh to the true extrema, and the spin–orbit shift", "in choosing the cells, any more or less O than a stoichiometric face has was priced at whichever end of the semiconductor's range of chemical potentials favours it least", "the search could add or remove outer atoms, so the element that meets the contact needn't be the one that usually ends this face"], "caution": "Some of these results are doubtful; see the notes after them.", "electron_barrier_eV": -0.86, "hole_barrier_eV": 3.35, "hse06_band_gap_eV": 2.5, "interface_energy_J_per_m2": -0.81, "interface_energy_with_no_reservoir_J_per_m2": 1.71, "values_are": "means over the cells", "cells_without_a_result": 0, "barrier_standard_error_eV": 0.19, "barrier_standard_error_is": "from the 0.27 eV by which such a contact's cells usually scatter", "chemical_potentials_against_the_elements_eV": {"Zn": -1.64, "O": -1.64, "Zr": -1.49, "Rh": -0.5}, "cells": [{"contact_face": "(111)", "contact_strains_percent": [0.9, 0.9], "area_angstrom2": 27.3, "formula": "O27Rh13Zn26Zr8", "electron_barrier_eV": -0.89, "hole_barrier_eV": 3.39, "interface_energy_J_per_m2": -0.28, "rough_electron_barrier_at_the_opposite_face_eV": -0.01, "depth_of_the_deepest_atom_whose_bonding_differs_from_the_bulks_angstrom": 5.2, "k_mesh": [6, 6, 1], "largest_force_eV_per_angstrom": 0.077, "relaxation_settled": true, "thickest_mixed_layer_angstrom": 2.0, "contact_atoms": 21, "contact_atoms_over_3.6_angstrom_from_the_semiconductors": 12, "structure_from_the_learned_potential": {"lattice_angstrom": [[0.0, 5.61, 0.0], [-4.858, -2.805, 0.0], [-1.81, 0.562, 36.394]], "species": ["Zr", "Rh", "Rh", "Rh", "Zr", "Rh", "Zr", "O", "O", "O", "Zn", "Zn", "Zn", "O", "O", "O", "Zn", "Zn", "Zn", "O", "O", "O", "Zn", "Zn", "Zn", "O", "O", "O", "Zn", "Zn", "Zn", "O", "O", "O", "Zn", "Zn", "Zn", "O", "O", "O", "Zn", "Zn", "Zn", "O", "O", "O", "Zn", "Zn", "Zn", "Zn", "Zn", "O", "Zn", "O", "O", "Zn", "O", "Zr", "O", "O", "Zr", "Zn", "Zr", "Rh", "Rh", "Rh", "Zr", "Rh", "Rh", "Rh", "Zr", "Rh", "Rh", "Rh"], "cartesian_positions_angstrom": [[-4.087, 1.105, -14.798], [-4.315, -1.716, -14.721], [-1.732, 2.478, -14.659], [-1.742, -0.382, -14.662], [-2.936, 3.799, -12.502], [-0.217, 3.624, -12.462], [-1.309, 0.972, -12.428], [-2.498, -0.253, -11.156], [-4.59, -2.096, -11.106], [-2.149, 2.392, -11.095], [-3.635, 1.684, -10.123], [-4.771, -0.486, -10.056], [-1.228, 4.437, -10.031], [-3.247, 1.871, -8.194], [-4.852, -0.929, -8.166], [-1.616, 4.667, -8.158], [-1.642, 2.78, -7.505], [-3.22, 0.007, -7.499], [-4.847, -2.788, -7.5], [-3.236, 0.001, -5.547], [0.001, 0.004, -5.547], [-1.623, 2.803, -5.549], [-0.0, 1.873, -4.898], [-1.617, 4.672, -4.899], [-3.241, 1.869, -4.896], [0.0, 1.87, -2.929], [-1.619, 4.675, -2.929], [-3.239, 1.87, -2.929], [-3.239, 0.0, -2.296], [0.0, 0.0, -2.296], [-1.619, 2.805, -2.296], [-3.239, 0.0, -0.316], [0.0, 0.0, -0.316], [-1.619, 2.805, -0.316], [0.0, 1.87, 0.316], [-1.619, 4.675, 0.316], [-3.239, 1.87, 0.316], [0.0, 1.87, 2.296], [-1.619, 4.675, 2.296], [-3.239, 1.87, 2.296], [-3.239, 0.0, 2.929], [0.0, 0.0, 2.929], [-1.619, 2.805, 2.929], [-3.242, -0.017, 4.98], [-0.028, 0.008, 4.936], [-1.613, 2.809, 4.941], [-0.019, 1.858, 5.52], [-1.6, 4.658, 5.62], [-3.254, 1.889, 5.446], [-2.968, -0.057, 7.617], [-1.772, 3.142, 7.786], [-3.28, 1.898, 7.532], [-0.276, 5.372, 7.851], [-0.056, 1.812, 7.739], [-0.797, 4.013, 9.458], [-4.657, -0.5, 9.702], [-3.296, -0.346, 11.083], [-1.361, -0.659, 11.15], [-0.688, 1.18, 11.058], [-0.725, 3.797, 12.611], [-4.517, -0.85, 12.86], [-2.838, 1.856, 13.054], [-1.041, 4.352, 14.783], [-3.448, 0.22, 14.934], [-3.572, -2.486, 14.954], [-1.12, 1.561, 14.934], [-2.728, 1.668, 17.212], [-2.682, -1.168, 17.157], [-0.29, 0.206, 17.166], [-0.281, 3.042, 17.137], [-4.349, -1.177, 19.431], [-4.315, 1.629, 19.422], [-1.895, 3.06, 19.392], [-1.902, 0.231, 19.405]]}, "structure_relaxed_in_r2scan": {"lattice_angstrom": [[0.0, 5.61, 0.0], [-4.858, -2.805, 0.0], [-1.92, 0.516, 36.403]], "species": ["Zr", "Rh", "Rh", "Rh", "Zr", "Rh", "Zr", "O", "O", "O", "Zn", "Zn", "Zn", "O", "O", "O", "Zn", "Zn", "Zn", "O", "O", "O", "Zn", "Zn", "Zn", "O", "O", "O", "Zn", "Zn", "Zn", "O", "O", "O", "Zn", "Zn", "Zn", "O", "O", "O", "Zn", "Zn", "Zn", "O", "O", "O", "Zn", "Zn", "Zn", "Zn", "Zn", "O", "Zn", "O", "O", "Zn", "O", "Zr", "O", "O", "Zr", "Zn", "Zr", "Rh", "Rh", "Rh", "Zr", "Rh", "Rh", "Rh", "Zr", "Rh", "Rh", "Rh"], "cartesian_positions_angstrom": [[-4.077, 1.137, -14.808], [-4.263, -1.688, -14.681], [-1.706, 2.48, -14.645], [-1.708, -0.35, -14.642], [-2.915, 3.805, -12.468], [-0.193, 3.627, -12.475], [-1.303, 0.972, -12.393], [-2.508, -0.236, -11.126], [-4.568, -2.103, -11.093], [-2.151, 2.392, -11.054], [-3.67, 1.691, -10.131], [-4.768, -0.479, -10.07], [-1.247, 4.391, -10.043], [-3.258, 1.87, -8.177], [-4.868, -0.948, -8.165], [-1.644, 4.659, -8.153], [-1.647, 2.775, -7.509], [-3.247, 0.005, -7.512], [-4.87, -2.807, -7.511], [-3.245, -0.003, -5.547], [-0.009, -0.002, -5.546], [-1.628, 2.798, -5.544], [-0.006, 1.867, -4.902], [-1.627, 4.669, -4.903], [-3.249, 1.866, -4.9], [0.0, 1.87, -2.929], [-1.619, 4.675, -2.929], [-3.239, 1.87, -2.929], [-3.239, 0.0, -2.296], [0.0, 0.0, -2.296], [-1.619, 2.805, -2.296], [-3.239, 0.0, -0.316], [0.0, 0.0, -0.316], [-1.619, 2.805, -0.316], [0.0, 1.87, 0.316], [-1.619, 4.675, 0.316], [-3.239, 1.87, 0.316], [0.0, 1.87, 2.296], [-1.619, 4.675, 2.296], [-3.239, 1.87, 2.296], [-3.239, 0.0, 2.929], [0.0, 0.0, 2.929], [-1.619, 2.805, 2.929], [-3.234, -0.03, 4.967], [0.004, 0.025, 4.924], [-1.583, 2.793, 4.887], [0.0, 1.892, 5.65], [-1.618, 4.636, 5.591], [-3.205, 1.868, 5.449], [-2.632, 0.549, 8.327], [-1.682, 3.373, 7.839], [-3.211, 2.182, 7.455], [-0.251, 5.348, 7.534], [-0.395, 1.669, 7.655], [-0.977, 3.577, 9.695], [-4.392, -0.598, 9.5], [-3.116, 0.115, 11.681], [-1.364, -0.646, 11.046], [-0.122, 0.927, 10.982], [-0.846, 3.869, 12.619], [-4.637, -0.774, 12.806], [-2.873, 1.598, 13.082], [-1.17, 4.384, 14.798], [-3.611, 0.195, 15.04], [-3.63, -2.55, 14.884], [-1.202, 1.567, 14.936], [-2.808, 1.65, 17.238], [-2.803, -1.201, 17.186], [-0.368, 0.204, 17.155], [-0.396, 3.035, 17.177], [-4.434, -1.206, 19.448], [-4.396, 1.612, 19.437], [-1.98, 3.024, 19.423], [-1.99, 0.223, 19.413]]}}, {"contact_face": "(100)", "contact_strains_percent": [0.9, -2.9], "area_angstrom2": 45.4, "formula": "O51Rh25Zn45Zr13", "electron_barrier_eV": -0.82, "hole_barrier_eV": 3.32, "interface_energy_J_per_m2": -1.34, "rough_electron_barrier_at_the_opposite_face_eV": 0.23, "depth_of_the_deepest_atom_whose_bonding_differs_from_the_bulks_angstrom": 5.1, "k_mesh": [6, 4, 1], "largest_force_eV_per_angstrom": 0.088, "relaxation_settled": true, "thickest_mixed_layer_angstrom": 1.1, "contact_atoms": 38, "contact_atoms_over_3.6_angstrom_from_the_semiconductors": 20, "structure_from_the_learned_potential": {"lattice_angstrom": [[0.0, 5.61, 0.0], [-8.097, -2.805, 0.0], [0.562, 2.794, 38.639]], "species": ["Rh", "Rh", "Rh", "Rh", "Rh", "Rh", "Zr", "Zr", "O", "Zr", "Rh", "O", "O", "O", "O", "Zn", "Zn", "Zn", "Zn", "Zn", "O", "O", "O", "O", "O", "Zn", "Zn", "Zn", "Zn", "Zn", "O", "O", "O", "O", "O", "Zn", "Zn", "Zn", "Zn", "Zn", "O", "O", "O", "O", "O", "Zn", "Zn", "Zn", "Zn", "Zn", "O", "O", "O", "O", "O", "Zn", "Zn", "Zn", "Zn", "Zn", "O", "O", "O", "O", "O", "Zn", "Zn", "Zn", "Zn", "Zn", "O", "O", "O", "O", "O", "Zn", "Zn", "Zn", "Zn", "Zn", "Zn", "Zn", "Zn", "O", "O", "O", "O", "O", "Zn", "Zn", "Zn", "Zn", "Zn", "O", "O", "O", "O", "O", "Zn", "Zn", "Zr", "O", "O", "O", "O", "O", "O", "Zr", "Zr", "Zr", "Rh", "Rh", "Rh", "Rh", "Rh", "Rh", "Zr", "Zr", "Zr", "Rh", "Rh", "Rh", "Rh", "Rh", "Rh", "Rh", "Rh", "Rh", "Zr", "Zr", "Zr", "Rh", "Rh", "Rh"], "cartesian_positions_angstrom": [[-5.689, 2.221, -14.539], [-5.696, -0.6, -14.456], [-0.322, 2.267, -14.43], [-0.323, 5.005, -14.425], [-2.992, 2.225, -14.401], [-2.98, -0.651, -14.395], [-4.365, 0.752, -12.566], [-7.029, -1.919, -12.558], [-5.955, 2.007, -12.466], [-1.66, 3.602, -12.313], [-1.624, 0.866, -12.332], [-0.169, 3.748, -10.782], [-3.107, 3.716, -10.766], [-6.514, -1.791, -10.569], [-4.778, 0.772, -10.531], [-6.517, 1.734, -10.176], [-2.994, 1.76, -10.147], [-0.263, 1.828, -10.129], [-1.592, -0.496, -10.04], [-4.753, -1.13, -9.986], [-6.489, 1.836, -8.193], [-3.207, 1.876, -8.194], [-0.04, 1.888, -8.183], [-1.616, 4.747, -8.144], [-4.839, -0.988, -8.056], [-6.49, -0.031, -7.527], [-4.86, 2.726, -7.502], [-1.628, 2.866, -7.519], [-8.052, 2.827, -7.502], [-3.255, 0.027, -7.469], [-6.483, -0.005, -5.556], [-3.241, 0.008, -5.517], [-4.86, 2.788, -5.54], [0.009, 0.007, -5.544], [-1.62, 2.821, -5.557], [-0.006, 1.877, -4.904], [-4.867, -0.946, -4.91], [-6.479, 1.856, -4.899], [-1.613, 4.686, -4.9], [-3.231, 1.88, -4.895], [0.0, 1.87, -2.929], [-4.858, -0.935, -2.929], [-6.478, 1.87, -2.929], [-1.619, 4.675, -2.929], [-3.239, 1.87, -2.929], [-6.478, 0.0, -2.296], [-3.239, 0.0, -2.296], [-4.858, 2.805, -2.296], [0.0, 0.0, -2.296], [-1.619, 2.805, -2.296], [-6.478, 0.0, -0.316], [-3.239, 0.0, -0.316], [-4.858, 2.805, -0.316], [0.0, 0.0, -0.316], [-1.619, 2.805, -0.316], [0.0, 1.87, 0.316], [-4.858, -0.935, 0.316], [-6.478, 1.87, 0.316], [-1.619, 4.675, 0.316], [-3.239, 1.87, 0.316], [0.0, 1.87, 2.296], [-4.858, -0.935, 2.296], [-6.478, 1.87, 2.296], [-1.619, 4.675, 2.296], [-3.239, 1.87, 2.296], [-6.478, 0.0, 2.929], [-3.239, 0.0, 2.929], [-4.858, 2.805, 2.929], [0.0, 0.0, 2.929], [-1.619, 2.805, 2.929], [-6.481, 0.016, 4.953], [-3.248, -0.009, 4.961], [-4.83, 2.812, 4.903], [-0.036, 0.006, 4.902], [-1.618, 2.796, 4.96], [-0.006, 1.861, 5.436], [-4.861, -0.943, 5.437], [-6.482, 1.934, 5.692], [-1.633, 4.66, 5.569], [-3.234, 1.855, 5.568], [-6.482, 0.07, 7.815], [-7.846, -2.934, 7.742], [-5.125, 2.677, 7.739], [-1.569, 4.713, 7.569], [-3.304, 1.909, 7.567], [-6.484, 1.722, 8.848], [-4.842, -0.992, 8.106], [-8.123, -0.992, 8.106], [-1.757, 2.893, 8.294], [-3.114, 0.091, 8.296], [-6.484, 1.552, 10.717], [-4.781, -1.022, 10.252], [-0.087, 1.786, 10.255], [-1.706, 2.898, 10.301], [-3.162, 0.094, 10.303], [-6.481, -0.356, 11.038], [-4.975, 2.85, 11.168], [-7.989, 2.852, 11.169], [-3.216, 1.858, 11.218], [-1.652, 4.663, 11.216], [-6.478, 3.598, 12.706], [-2.563, 2.1, 13.064], [-2.301, 4.904, 13.064], [-5.134, -0.69, 13.56], [-7.826, -0.688, 13.556], [-5.208, 2.324, 13.829], [-7.75, 2.324, 13.828], [-3.511, 3.615, 14.103], [-1.35, 0.811, 14.098], [-6.48, 0.74, 14.362], [-2.418, 2.198, 16.32], [-2.45, 5.011, 16.321], [-7.881, 2.208, 16.329], [-5.084, 2.21, 16.328], [-5.111, -0.639, 16.366], [-7.853, -0.636, 16.367], [-1.085, 0.795, 18.324], [-6.485, 0.805, 18.241], [-3.79, 3.6, 18.321], [-1.078, 3.617, 18.235], [-6.488, 3.591, 18.248], [-3.794, 0.811, 18.239], [-7.834, -0.596, 20.246], [-5.138, 2.194, 20.25], [-2.436, 5.001, 20.251], [-2.434, 2.198, 20.248], [-7.835, 2.199, 20.253], [-5.138, -0.603, 20.239], [-1.089, 0.801, 22.204], [-6.512, 0.81, 22.204], [-3.766, 3.587, 22.203], [-1.092, 3.6, 22.275], [-6.489, 3.615, 22.243], [-3.792, 0.767, 22.253]]}, "structure_relaxed_in_r2scan": {"lattice_angstrom": [[0.0, 5.61, 0.0], [-8.097, -2.805, 0.0], [0.569, 2.778, 38.653]], "species": ["Rh", "Rh", "Rh", "Rh", "Rh", "Rh", "Zr", "Zr", "O", "Zr", "Rh", "O", "O", "O", "O", "Zn", "Zn", "Zn", "Zn", "Zn", "O", "O", "O", "O", "O", "Zn", "Zn", "Zn", "Zn", "Zn", "O", "O", "O", "O", "O", "Zn", "Zn", "Zn", "Zn", "Zn", "O", "O", "O", "O", "O", "Zn", "Zn", "Zn", "Zn", "Zn", "O", "O", "O", "O", "O", "Zn", "Zn", "Zn", "Zn", "Zn", "O", "O", "O", "O", "O", "Zn", "Zn", "Zn", "Zn", "Zn", "O", "O", "O", "O", "O", "Zn", "Zn", "Zn", "Zn", "Zn", "Zn", "Zn", "Zn", "O", "O", "O", "O", "O", "Zn", "Zn", "Zn", "Zn", "Zn", "O", "O", "O", "O", "O", "Zn", "Zn", "Zr", "O", "O", "O", "O", "O", "O", "Zr", "Zr", "Zr", "Rh", "Rh", "Rh", "Rh", "Rh", "Rh", "Zr", "Zr", "Zr", "Rh", "Rh", "Rh", "Rh", "Rh", "Rh", "Rh", "Rh", "Rh", "Zr", "Zr", "Zr", "Rh", "Rh", "Rh"], "cartesian_positions_angstrom": [[-5.691, 2.244, -14.534], [-5.703, -0.581, -14.478], [-0.311, 2.282, -14.403], [-0.318, 5.008, -14.4], [-2.997, 2.229, -14.373], [-3.0, -0.666, -14.344], [-4.402, 0.768, -12.571], [-7.003, -1.878, -12.554], [-6.015, 1.994, -12.451], [-1.671, 3.597, -12.294], [-1.617, 0.854, -12.263], [-0.176, 3.734, -10.737], [-3.1, 3.709, -10.718], [-6.519, -1.786, -10.546], [-4.767, 0.799, -10.515], [-6.53, 1.744, -10.198], [-2.976, 1.753, -10.151], [-0.284, 1.814, -10.123], [-1.591, -0.489, -10.025], [-4.752, -1.111, -10.005], [-6.491, 1.837, -8.19], [-3.209, 1.871, -8.171], [-0.038, 1.88, -8.156], [-1.616, 4.735, -8.117], [-4.838, -0.984, -8.055], [-6.488, -0.028, -7.547], [-4.863, 2.73, -7.524], [-1.629, 2.855, -7.521], [-8.053, 2.821, -7.504], [-3.253, 0.024, -7.472], [-6.482, -0.008, -5.555], [-3.242, 0.004, -5.506], [-4.86, 2.785, -5.542], [0.011, 0.003, -5.532], [-1.62, 2.817, -5.541], [-0.003, 1.876, -4.911], [-4.868, -0.95, -4.919], [-6.475, 1.853, -4.907], [-1.612, 4.683, -4.906], [-3.233, 1.879, -4.902], [0.0, 1.87, -2.929], [-4.858, -0.935, -2.929], [-6.478, 1.87, -2.929], [-1.619, 4.675, -2.929], [-3.239, 1.87, -2.929], [-6.478, 0.0, -2.296], [-3.239, 0.0, -2.296], [-4.858, 2.805, -2.296], [0.0, 0.0, -2.296], [-1.619, 2.805, -2.296], [-6.478, 0.0, -0.316], [-3.239, 0.0, -0.316], [-4.858, 2.805, -0.316], [0.0, 0.0, -0.316], [-1.619, 2.805, -0.316], [0.0, 1.87, 0.316], [-4.858, -0.935, 0.316], [-6.478, 1.87, 0.316], [-1.619, 4.675, 0.316], [-3.239, 1.87, 0.316], [0.0, 1.87, 2.296], [-4.858, -0.935, 2.296], [-6.478, 1.87, 2.296], [-1.619, 4.675, 2.296], [-3.239, 1.87, 2.296], [-6.478, 0.0, 2.929], [-3.239, 0.0, 2.929], [-4.858, 2.805, 2.929], [0.0, 0.0, 2.929], [-1.619, 2.805, 2.929], [-6.48, 0.018, 4.934], [-3.237, 0.017, 4.933], [-4.829, 2.837, 4.904], [-0.034, 0.032, 4.903], [-1.626, 2.822, 4.932], [-0.017, 1.899, 5.527], [-4.846, -0.907, 5.529], [-6.479, 1.916, 5.621], [-1.634, 4.68, 5.546], [-3.229, 1.876, 5.548], [-6.481, 0.13, 7.781], [-7.902, -2.873, 7.691], [-5.061, 2.734, 7.695], [-1.59, 4.728, 7.572], [-3.275, 1.924, 7.575], [-6.485, 1.831, 8.734], [-4.834, -0.911, 7.628], [-8.127, -0.91, 7.622], [-1.684, 2.878, 8.258], [-3.178, 0.073, 8.257], [-6.483, 1.606, 10.6], [-4.699, -0.954, 10.665], [-0.17, 1.851, 10.684], [-1.697, 2.892, 10.279], [-3.165, 0.086, 10.279], [-6.482, -0.297, 10.89], [-4.984, 2.818, 11.2], [-7.978, 2.818, 11.22], [-3.23, 1.834, 11.251], [-1.64, 4.637, 11.258], [-6.476, 3.427, 12.815], [-2.534, 2.096, 13.04], [-2.316, 4.898, 13.054], [-5.129, -0.776, 13.442], [-7.817, -0.77, 13.449], [-5.19, 2.224, 13.907], [-7.755, 2.236, 13.948], [-3.48, 3.581, 14.14], [-1.376, 0.788, 14.139], [-6.463, 0.592, 14.409], [-2.403, 2.163, 16.3], [-2.468, 4.97, 16.305], [-7.88, 2.215, 16.297], [-5.082, 2.216, 16.317], [-5.112, -0.65, 16.378], [-7.854, -0.642, 16.373], [-1.082, 0.776, 18.345], [-6.484, 0.803, 18.251], [-3.784, 3.571, 18.346], [-1.078, 3.614, 18.232], [-6.487, 3.574, 18.282], [-3.784, 0.797, 18.25], [-7.843, -0.604, 20.258], [-5.133, 2.177, 20.265], [-2.425, 4.988, 20.262], [-2.43, 2.19, 20.266], [-7.838, 2.186, 20.279], [-5.132, -0.62, 20.239], [-1.09, 0.788, 22.246], [-6.511, 0.777, 22.225], [-3.748, 3.591, 22.227], [-1.082, 3.58, 22.301], [-6.48, 3.597, 22.231], [-3.792, 0.756, 22.245]]}}], "notes_on_the_results": {"notes": ["in cells 1 and 2 one or more of the contact's atoms have at least four O neighbours, as in their oxide, which the mixed layer's thickness can miss; the barrier is that of this reacted interface", "in cell 2 the two interfaces together hold much more O than the semiconductor's formula gives, as the search could add and remove atoms; a real contact with less O to draw on could have another barrier", "at electron barriers under 0.37 eV the Fermi level is inside r²SCAN's own conduction band, whose electrons may hold the barrier up", "in 1 of its 2 cells the two crystals have mixed, so the interface isn't abrupt: the barrier there is that of the mixed layer found, and not of the contact's own crystal and face, and the interface energy includes the heat of that reaction, as far as this thin cell and short search let it go", "the search could add or remove atoms at the chemical potentials given, as if from a reservoir, and the interface energy includes what that gained; had the two crystals been their only source, with pure elements left over, the same cells would give 1.71 J/m², or less if those elements reacted in turn"]}, "run_times": ["structure search with the learned potential PET-MAD, 2 runs (74 to 134 atoms): 441 to 798 s each on 16 vCPUs (AMD EPYC).", "r²SCAN relaxation in our DFT code, 2 runs (74 to 134 atoms): 187 to 698 s each on 16 vCPUs (AMD EPYC, Intel Xeon).", "r²SCAN single point in our DFT code (74 atoms): 160 s on 16 vCPUs (AMD EPYC).", "r²SCAN single point in our DFT code (134 atoms): 230 s on 16 vCPUs (Intel Xeon)."]}